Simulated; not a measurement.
{"material": "monolayer Sb₂Te₃ on Ta(110)", "family": "contacts to monolayer semiconductors", "design": {"channel": "Sb2Te3", "contact": "Ta", "face": null}, "system": "monolayer Sb₂Te₃ on Ta(110)", "channel": "Sb₂Te₃", "contact": "Ta", "contact_structure": "bcc", "contact_face": "(110)", "method": "One unstrained sheet on a slab of the contact, relaxed in r²SCAN+rVV10 by our DFT code, with 0.1 eV of Gaussian smearing, from a structure that the learned potential PET-MAD had chosen and relaxed. The free sheet's HSE06 band edges, with spin–orbit shifts from r²SCAN in VASP, are placed by the electrostatic potential at the sheet's innermost atoms. The values are the cells' weighted mean.", "check_against_measurements": {"summary": "Against published spectra of 18 monolayers on clean conductors (such as those of Bruix et al.), hole barriers were 0.20 eV off (root mean square, and 0.64 at worst), and the change from one channel to another 0.13 eV off, while three monolayer transistors' electron barriers (Xing et al. and Liu et al.) were 0.16 to 0.63 eV under the calculated ones. The change from one contact to another is much less sure: in those spectra it was 0.23 eV off, no better than predicting no change (0.20), and in devices, mostly of thicker flakes that were calculated as one sheet, it was 0.34 eV off against 0.42, a gain that rests on one laboratory's series, with only 5 of 14 large calculated changes measured at half their size or more. One more measured contact gave no result, as its relaxation didn't settle. A later comparison, with one spectrum each of MoSSe, WSSe, PtTe₂, phosphorene, arsenene and PbI₂ (such as that of Sakano et al.), was worse: their hole barriers were 0.38 eV off (0.73 for phosphorene), and a change of channel 0.41 eV, against 0.73 for predicting none. Beyond those, only the dichalcogenides of Mo and W, PtSe₂, InSe and GaSe were compared. The other properties, the metallic compounds and most of the other contacts weren't.", "properties": {"electron barrier": {"bar": "missed, with an error of 0.23 eV in a change of contact in spectra, against 0.20 for predicting no change, though it met the bar in devices and, over all the spectra, for a change of channel", "least_change_taken_as_resolved": "0.45 eV"}, "hole barrier": {"bar": "missed, with an error of 0.23 eV in a change of contact in spectra, against 0.20 for predicting no change, though it met the bar in devices and, over all the spectra, for a change of channel", "least_change_taken_as_resolved": "0.45 eV"}}, "failed": {"a barrier's change between two contacts, against spectra": "an error in a change of 0.23 eV, against a bar of 0.40 and 0.20 for predicting no change, though it beat that against devices"}}, "limits": "This is an ideal, clean and static contact to an undoped sheet, unlike a metal that is evaporated straight onto one. The free sheet's edges are moved rigidly, which leaves out the contact's screening of the gap and the mixing of their states. Barriers read from transistors can be far lower. Only pure Fe, Co and Ni have spin, and no charge density wave is looked for, though a contact's free top layer can relax into one. The sheet can shift one thin slab's work function by up to about 0.3 eV.", "caution": "Some of these results are doubtful; see the notes after them.", "definitions": "The electron barrier is the sheet's conduction edge less the Fermi level, and the hole barrier the Fermi level less its valence edge. The spacing is between the two facing planes of atoms. The work of separation parts the two without letting either relax.", "free_sheet": {"structure": "quintuple layer", "lattice_A": [4.263, 4.263], "ionisation_energy_eV": 5.16, "electron_affinity_eV": 4.426}, "values": {"electron_barrier_eV": -0.151, "hole_barrier_eV": 0.885, "work_function_of_slab_underside_eV": 4.902, "vacuum_level_change_on_adding_sheet_eV": -0.46, "rigid_work_of_separation_J_per_m2": 3.818, "spacing_between_outer_planes_A": 2.21}, "cells": [{"contact_thickness": "4 planes", "contact_strains": [0.0402, -0.015], "area_A2": 62.96, "weight": 0.5, "values": {"electron_barrier_eV": -0.228, "hole_barrier_eV": 0.962, "work_function_of_slab_underside_eV": 4.902, "vacuum_level_change_on_adding_sheet_eV": -0.514, "rigid_work_of_separation_J_per_m2": 3.832, "spacing_between_outer_planes_A": 2.228}, "largest_force_eV_per_A": 0.034, "structure_from_learned_potential": {"cell_A": [[0.0, 7.384, 0.0], [-8.527, 0.0, 0.0], [0.0, 0.0, 31.375]], "symbols": ["Sb", "Sb", "Te", "Te", "Te", "Sb", "Sb", "Te", "Te", "Te", "Sb", "Sb", "Te", "Te", "Te", "Sb", "Sb", "Te", "Te", "Te", "Ta", "Ta", "Ta", "Ta", "Ta", "Ta", "Ta", "Ta", "Ta", "Ta", "Ta", "Ta", "Ta", "Ta", "Ta", "Ta", "Ta", "Ta", "Ta", "Ta", "Ta", "Ta", "Ta", "Ta", "Ta", "Ta", "Ta", "Ta", "Ta", "Ta", "Ta", "Ta"], "positions_A": [[-3.625, 1.375, 16.04], [-5.041, 2.521, 22.539], [-2.975, 1.216, 20.459], [-5.101, 0.269, 24.375], [-5.828, 3.567, 15.959], [-7.456, 4.393, 18.719], [-7.299, 6.091, 22.59], [-5.037, 5.122, 20.051], [-7.273, 3.64, 24.252], [-6.583, 7.068, 16.115], [-0.014, -0.297, 18.45], [-0.788, 2.402, 22.35], [1.346, 1.24, 20.608], [-0.768, -0.063, 24.278], [-0.596, 2.421, 15.94], [-3.132, 3.39, 18.71], [-3.058, 6.189, 22.913], [-0.967, 4.994, 20.731], [-2.997, 3.727, 24.327], [-1.774, 5.946, 16.141], [-0.018, -0.031, 14.02], [-1.062, 4.569, 13.83], [-2.153, 1.849, 13.758], [-3.241, 6.49, 13.807], [-4.189, 3.719, 13.768], [-5.345, 0.95, 13.879], [-6.39, 5.518, 13.816], [-7.45, 2.781, 13.796], [-6.928, 0.462, 11.557], [-7.994, 5.077, 11.557], [-0.533, 2.308, 11.557], [-1.599, 6.923, 11.557], [-2.665, 4.154, 11.557], [-3.73, 1.385, 11.557], [-4.796, 6.0, 11.557], [-5.862, 3.231, 11.557], [-5.329, 0.923, 9.184], [-6.395, 5.538, 9.184], [-7.461, 2.769, 9.184], [0.0, 0.0, 9.184], [-1.066, 4.615, 9.184], [-2.132, 1.846, 9.184], [-3.198, 6.461, 9.184], [-4.263, 3.692, 9.184], [-3.73, 1.385, 7.0], [-4.796, 6.0, 7.0], [-5.862, 3.231, 7.0], [-6.928, 0.462, 7.0], [-7.994, 5.077, 7.0], [-0.533, 2.308, 7.0], [-1.599, 6.923, 7.0], [-2.665, 4.154, 7.0]]}, "structure_after_dft": {"cell_A": [[0.0, 7.384, 0.0], [-8.527, 0.0, 0.0], [0.0, 0.0, 31.375]], "symbols": ["Sb", "Sb", "Te", "Te", "Te", "Sb", "Sb", "Te", "Te", "Te", "Sb", "Sb", "Te", "Te", "Te", "Sb", "Sb", "Te", "Te", "Te", "Ta", "Ta", "Ta", "Ta", "Ta", "Ta", "Ta", "Ta", "Ta", "Ta", "Ta", "Ta", "Ta", "Ta", "Ta", "Ta", "Ta", "Ta", "Ta", "Ta", "Ta", "Ta", "Ta", "Ta", "Ta", "Ta", "Ta", "Ta", "Ta", "Ta", "Ta", "Ta"], "positions_A": [[-3.586, 1.273, 16.038], [-5.875, 2.737, 22.318], [-3.695, 1.368, 20.417], [-5.88, 0.346, 24.227], [-5.852, 3.48, 15.963], [-8.056, 4.52, 18.738], [-7.909, 6.494, 22.526], [-5.817, 5.277, 20.363], [-7.966, 3.886, 24.101], [-6.468, 6.943, 16.191], [-0.347, -0.218, 17.808], [-1.522, 2.67, 22.378], [0.6, 1.492, 20.601], [-1.551, 0.279, 24.215], [-0.58, 2.397, 15.91], [-3.623, 3.691, 18.952], [-3.723, 6.338, 22.884], [-1.689, 5.23, 20.503], [-3.675, 3.929, 24.306], [-2.2, 5.525, 16.202], [-0.002, -0.035, 14.006], [-1.065, 4.576, 13.83], [-2.137, 1.843, 13.732], [-3.25, 6.52, 13.828], [-4.155, 3.721, 13.816], [-5.401, 0.921, 13.882], [-6.394, 5.503, 13.828], [-7.436, 2.779, 13.784], [-6.928, 0.462, 11.557], [-7.994, 5.077, 11.557], [-0.533, 2.308, 11.557], [-1.599, 6.923, 11.557], [-2.665, 4.154, 11.557], [-3.73, 1.385, 11.557], [-4.796, 6.0, 11.557], [-5.862, 3.231, 11.557], [-5.329, 0.923, 9.254], [-6.395, 5.538, 9.254], [-7.461, 2.769, 9.254], [0.0, 0.0, 9.254], [-1.066, 4.615, 9.254], [-2.132, 1.846, 9.254], [-3.198, 6.461, 9.254], [-4.263, 3.692, 9.254], [-3.73, 1.385, 7.047], [-4.796, 6.0, 7.047], [-5.862, 3.231, 7.047], [-6.928, 0.462, 7.047], [-7.994, 5.077, 7.047], [-0.533, 2.308, 7.047], [-1.599, 6.923, 7.047], [-2.665, 4.154, 7.047]]}}, {"contact_thickness": "5 planes", "contact_strains": [0.0402, -0.015], "area_A2": 62.96, "weight": 0.5, "values": {"electron_barrier_eV": -0.073, "hole_barrier_eV": 0.807, "work_function_of_slab_underside_eV": 4.903, "vacuum_level_change_on_adding_sheet_eV": -0.405, "rigid_work_of_separation_J_per_m2": 3.804, "spacing_between_outer_planes_A": 2.192}, "largest_force_eV_per_A": 0.031, "structure_from_learned_potential": {"cell_A": [[0.0, 7.384, 0.0], [-8.527, 0.0, 0.0], [0.0, 0.0, 33.422]], "symbols": ["Sb", "Sb", "Te", "Te", "Te", "Sb", "Sb", "Te", "Te", "Te", "Sb", "Sb", "Te", "Te", "Te", "Sb", "Sb", "Te", "Te", "Te", "Ta", "Ta", "Ta", "Ta", "Ta", "Ta", "Ta", "Ta", "Ta", "Ta", "Ta", "Ta", "Ta", "Ta", "Ta", "Ta", "Ta", "Ta", "Ta", "Ta", "Ta", "Ta", "Ta", "Ta", "Ta", "Ta", "Ta", "Ta", "Ta", "Ta", "Ta", "Ta", "Ta", "Ta", "Ta", "Ta", "Ta", "Ta", "Ta", "Ta"], "positions_A": [[-3.574, 1.296, 18.33], [-5.622, 2.199, 24.526], [-3.459, 0.822, 22.593], [-5.736, -0.193, 26.422], [-5.922, 3.447, 18.274], [-7.827, 4.085, 20.944], [-7.745, 5.921, 24.662], [-5.567, 4.735, 22.569], [-7.772, 3.426, 26.307], [-6.558, 6.963, 18.477], [-0.38, -0.628, 20.355], [-1.327, 2.128, 24.52], [0.865, 0.949, 22.667], [-1.385, -0.286, 26.383], [-0.571, 2.175, 18.28], [-3.519, 3.007, 20.854], [-3.572, 5.777, 25.007], [-1.491, 4.695, 22.709], [-3.459, 3.294, 26.412], [-2.435, 5.307, 18.536], [0.038, -0.005, 16.256], [-1.048, 4.624, 16.17], [-2.124, 1.838, 16.051], [-3.222, 6.536, 16.15], [-4.166, 3.738, 16.188], [-5.377, 0.962, 16.203], [-6.38, 5.466, 16.14], [-7.496, 2.766, 16.113], [-6.928, 0.462, 13.882], [-7.994, 5.077, 13.882], [-0.533, 2.308, 13.882], [-1.599, 6.923, 13.882], [-2.665, 4.154, 13.882], [-3.73, 1.385, 13.882], [-4.796, 6.0, 13.882], [-5.862, 3.231, 13.882], [-5.329, 0.923, 11.547], [-6.395, 5.538, 11.547], [-7.461, 2.769, 11.547], [0.0, 0.0, 11.547], [-1.066, 4.615, 11.547], [-2.132, 1.846, 11.547], [-3.198, 6.461, 11.547], [-4.263, 3.692, 11.547], [-3.73, 1.385, 9.18], [-4.796, 6.0, 9.18], [-5.862, 3.231, 9.18], [-6.928, 0.462, 9.18], [-7.994, 5.077, 9.18], [-0.533, 2.308, 9.18], [-1.599, 6.923, 9.18], [-2.665, 4.154, 9.18], [-2.132, 1.846, 7.0], [-3.198, 6.461, 7.0], [-4.263, 3.692, 7.0], [-5.329, 0.923, 7.0], [-6.395, 5.538, 7.0], [-7.461, 2.769, 7.0], [0.0, 7.384, 7.0], [-1.066, 4.615, 7.0]]}, "structure_after_dft": {"cell_A": [[0.0, 7.384, 0.0], [-8.527, 0.0, 0.0], [0.0, 0.0, 33.422]], "symbols": ["Sb", "Sb", "Te", "Te", "Te", "Sb", "Sb", "Te", "Te", "Te", "Sb", "Sb", "Te", "Te", "Te", "Sb", "Sb", "Te", "Te", "Te", "Ta", "Ta", "Ta", "Ta", "Ta", "Ta", "Ta", "Ta", "Ta", "Ta", "Ta", "Ta", "Ta", "Ta", "Ta", "Ta", "Ta", "Ta", "Ta", "Ta", "Ta", "Ta", "Ta", "Ta", "Ta", "Ta", "Ta", "Ta", "Ta", "Ta", "Ta", "Ta", "Ta", "Ta", "Ta", "Ta", "Ta", "Ta", "Ta", "Ta"], "positions_A": [[-3.547, 0.996, 18.339], [-5.827, 2.039, 24.362], [-3.741, 0.582, 22.495], [-5.975, -0.382, 26.252], [-5.956, 3.47, 18.28], [-8.024, 3.956, 20.914], [-7.994, 5.657, 24.533], [-5.816, 4.639, 22.56], [-8.018, 3.178, 26.105], [-6.572, 6.968, 18.509], [-0.531, -0.76, 20.116], [-1.582, 1.887, 24.28], [0.544, 0.772, 22.415], [-1.594, -0.468, 26.31], [-0.583, 2.31, 18.22], [-3.644, 2.743, 20.734], [-3.753, 5.694, 24.926], [-1.749, 4.46, 22.608], [-3.766, 3.129, 26.194], [-2.761, 5.039, 18.444], [0.018, -0.025, 16.26], [-1.04, 4.634, 16.231], [-2.154, 1.815, 16.063], [-3.224, 6.511, 16.143], [-4.173, 3.715, 16.209], [-5.392, 0.939, 16.216], [-6.389, 5.501, 16.162], [-7.462, 2.787, 16.086], [-6.928, 0.462, 13.893], [-7.994, 5.077, 13.893], [-0.533, 2.308, 13.893], [-1.599, 6.923, 13.893], [-2.665, 4.154, 13.893], [-3.73, 1.385, 13.893], [-4.796, 6.0, 13.893], [-5.862, 3.231, 13.893], [-5.329, 0.923, 11.603], [-6.395, 5.538, 11.603], [-7.461, 2.769, 11.603], [0.0, 0.0, 11.603], [-1.066, 4.615, 11.603], [-2.132, 1.846, 11.603], [-3.198, 6.461, 11.603], [-4.263, 3.692, 11.603], [-3.73, 1.385, 9.288], [-4.796, 6.0, 9.288], [-5.862, 3.231, 9.288], [-6.928, 0.462, 9.288], [-7.994, 5.077, 9.288], [-0.533, 2.308, 9.288], [-1.599, 6.923, 9.288], [-2.665, 4.154, 9.288], [-2.132, 1.846, 7.086], [-3.198, 6.461, 7.086], [-4.263, 3.692, 7.086], [-5.329, 0.923, 7.086], [-6.395, 5.538, 7.086], [-7.461, 2.769, 7.086], [0.0, 7.384, 7.086], [-1.066, 4.615, 7.086]]}}], "notes_on_the_results": {"notes": ["in the slab's own method the sheet's conduction edge lies at +0.08 eV from the Fermi level, so with 0.1 eV of smearing electrons enter that band and hold the Fermi level there; the electron barrier uses HSE06's edge with its spin–orbit shift, which lies at −0.23 eV from that one", "a negative electron barrier means that there is none, and its size is overstated, by up to 0.23 eV, since in the slab's own method, which has no spin–orbit coupling, that band begins to fill so much later", "a bond in the sheet has changed by over 10%, so the barriers only say where the free sheet's edges would lie"]}, "run_times": ["starting structure from the learned potential PET-MAD, 2 runs (52 to 60 atoms): 55 to 59 s each on 16 vCPUs (AMD EPYC).", "r²SCAN+rVV10 relaxation in our DFT code, 2 runs (52 to 60 atoms): 1,112 to 1,278 s each on 16 vCPUs (AMD EPYC, Intel Xeon).", "r²SCAN+rVV10 single point in our DFT code, 2 runs (52 to 60 atoms): 117 to 184 s each on 16 vCPUs (Intel Xeon).", "r²SCAN+rVV10 single points on the whole and its two parts in our DFT code, 2 runs (52 to 60 atoms): 180 to 205 s each on 16 vCPUs (AMD EPYC, Intel Xeon)."]}